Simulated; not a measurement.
{"formula": "La5Si5I3", "space_group": "C2/m", "property": "electric field gradients and quadrupole couplings", "method": {"name": "r²SCAN+rVV10", "program": "dft", "known_error": "In our tests on 74 crystals, 83 quadrupole couplings of various elements lay typically 10% from the measured ones, and within 25% four times in five, though small ones can be far off."}, "notes": ["The gradients are for atoms at rest. Vzz is the tensor's principal value of largest size. A coupling is the size of eQVzz/h, for the isotope's tabulated quadrupole moment Q (Stone, IAEA, INDC(NDS)-0833, 2021). A site's number counts its element's sites in the structure's order.", "Spin–orbit coupling is left out, which can move the gradients at and beside I. In our tests it moved some heavy elements' by next to nothing, and Bi's in Bi₂Se₃ by over half."], "caution": "Some of these results are doubtful; see the notes after them.", "values": {"sites": {"La1": {"Vzz_1e21_V_per_m2": 8.29, "asymmetry": 0.46, "isotope": "139La", "quadrupole_coupling_size_MHz": 41.3, "highest_NQR_line_MHz": 8.66}, "La2": {"Vzz_1e21_V_per_m2": -7.56, "asymmetry": 0.77, "isotope": "139La", "quadrupole_coupling_size_MHz": 37.7, "highest_NQR_line_MHz": 7.56}, "La3": {"Vzz_1e21_V_per_m2": -5.95, "asymmetry": 0.55, "isotope": "139La", "quadrupole_coupling_size_MHz": 29.6, "highest_NQR_line_MHz": 6.15}, "La4": {"Vzz_1e21_V_per_m2": 5.15, "asymmetry": 0.33, "isotope": "139La", "quadrupole_coupling_size_MHz": 25.6, "highest_NQR_line_MHz": 5.43}, "La5": {"Vzz_1e21_V_per_m2": -3.11, "asymmetry": 0.51, "isotope": "139La", "quadrupole_coupling_size_MHz": 15.5, "highest_NQR_line_MHz": 3.22}, "Si1": {"Vzz_1e21_V_per_m2": -2.89, "asymmetry": 0.49}, "Si2": {"Vzz_1e21_V_per_m2": -4.07, "asymmetry": 0.3}, "Si3": {"Vzz_1e21_V_per_m2": -2.56, "asymmetry": 0.79}, "Si4": {"Vzz_1e21_V_per_m2": -2.26, "asymmetry": 0.83}, "Si5": {"Vzz_1e21_V_per_m2": -2.6, "asymmetry": 0.9}, "I1": {"Vzz_1e21_V_per_m2": 10.0, "asymmetry": 0.56, "Vzz_axis": "towards a neighbouring La", "isotope": "127I", "quadrupole_coupling_size_MHz": 167, "highest_NQR_line_MHz": 47.4}, "I2": {"Vzz_1e21_V_per_m2": -12.4, "asymmetry": 0.56, "Vzz_axis": "along b", "isotope": "127I", "quadrupole_coupling_size_MHz": 206, "highest_NQR_line_MHz": 58.8}, "I3": {"Vzz_1e21_V_per_m2": 12.6, "asymmetry": 0.04, "Vzz_axis": "at 22° to its shortest bond (to La)", "isotope": "127I", "quadrupole_coupling_size_MHz": 209, "highest_NQR_line_MHz": 62.7}}}, "structure": {"cell": {"a": 24.085, "b": 4.268, "c": 15.749, "beta": 110.39}, "sites": [["La", "4i", 0.0171, 0, 0.2904], ["La", "4i", 0.0859, 0, 0.5631], ["La", "4i", 0.1637, 0, 0.8344], ["La", "4i", 0.262, 0, 0.6705], ["La", "4i", 0.3386, 0, 0.9421], ["Si", "4i", 0.2407, 0, 0.1892], ["Si", "4i", 0.2502, 0, 0.039], ["Si", "4i", 0.3279, 0, 0.318], ["Si", "4i", 0.4244, 0, 0.2934], ["Si", "4i", 0.4915, 0, 0.5731], ["I", "4i", 0.0597, 0, 0.9338], ["I", "4i", 0.1728, 0, 0.437], ["I", "4i", 0.4093, 0, 0.7957]], "relaxed_in": "r²SCAN+rVV10", "starting_structure": "a calculated one from the Materials Project"}, "ground_state": {"method": "r²SCAN+rVV10", "program": "dft", "energy_above_hull_meV_per_atom": 0, "magnetic_order": "none"}, "notes_on_the_results": {"notes": ["By Löwdin's projections, I1's p orbital along the axis of Vzz holds 1.70 electrons, and the two across it 1.78 each on average; I2's p orbital along the axis of Vzz holds 1.82 electrons, and the two across it 1.73 each on average; I3's p orbital along the axis of Vzz holds 1.68 electrons, and the two across it 1.80 each on average. These counts move charge from anions to cations, so they compare only between sites with like neighbours, and to about 0.03 electron. In our tests an imbalance of under 0.2 electron followed the gradient poorly.", "At La1, La2, La3, La4, La5, Si1, Si2, Si3, Si4 and Si5, a coarser mesh of k-points may change the gradient by up to a quarter, or by 0.04 × 10²¹ V/m² where it is small.", "Where the asymmetry is near 1, Vzz's sign and axis say little."]}, "run_times": {"this_property": ["r²SCAN+rVV10 single point with electric field gradients, 2 runs (26 atoms): 33 s (90 k-points) and 36 s (144 k-points) on 16 vCPUs (AMD EPYC).", "r²SCAN+rVV10 single point (26 atoms, 144 k-points): 66 s on 16 vCPUs (AMD EPYC).", "Together these used 36 vCPU-minutes."]}}